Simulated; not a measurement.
{"formula": "Fe3C", "space_group": "Pnma", "property": "relaxed structure and ground state", "method": {"name": "LDA", "program": "dft", "in_general": "The crystal is relaxed with density functional theory in a plane-wave PAW code, using LDA, the local density approximation, with spin. DFT starts from a learned potential's guess (PET-MAD or PET-OMat) where that lies near the starting structure, and from the starting structure too where the guess goes far. A few collinear magnetic orders are tried wherever a moment survives, and the relaxation keeps the starting symmetry unless such an order lowers it. All this is at 0 K, for perfectly ordered crystals, without zero-point energy, spin–orbit coupling, a Hubbard U or long-range dispersion forces.", "caveats": ["Its PAW files were made for PBE, and in tests two programs' LDA formation energies typically differed by 0.01 eV per atom, and by 0.02 in oxides."]}, "structure": {"cell": {"a": 4.823, "b": 6.499, "c": 4.29}, "sites": [["Fe", "4c", 0.0358, 0.25, 0.1513], ["Fe", "8d", 0.1864, 0.0663, 0.6635], ["C", "4c", 0.3813, 0.25, 0.9408]], "relaxed_in": "LDA", "starting_structure": "a measured one from the Crystallography Open Database", "before_relaxation": {"space_group": "Pnma", "cell": {"a": 5.092, "b": 6.741, "c": 4.527}, "sites": [["Fe", "4c", 0.0388, 0.25, 0.1578], ["Fe", "8d", 0.1834, 0.0689, 0.6656], ["C", "4c", 0.3764, 0.25, 0.9426]]}}, "values": {"volume_Å3_per_atom": 8.4, "density_g_per_cm3": 8.87, "formation_energy_eV_per_atom": 0.021, "band_gap_eV": 0.0, "magnetic_order": "ferrimagnetic", "net_spin_moment_μB_per_formula_unit": 0.88, "largest_atomic_spin_moment_μB": 0.56}, "measured": ["Measured at an unlisted temperature: a = 5.092 Å, b = 6.741 Å and c = 4.527 Å (Fruchart et al., Journal of Solid State Chemistry, 1984; COD 1008725). The relaxed volume is 13.5% smaller. In the measured cell, the relaxed fractional coordinates put every atom within 0.04 Å of its measured place."], "notes_on_the_results": {"notes": ["Relaxed Fe₃C: space group Pnma, 16 atoms in the primitive cell, 8.40 Å³ per atom, 8.87 g/cm³", "Neighbours: Fe1 has 2 C at 1.90 Å (142° apart) and 12 Fe at 2.45 to 2.60 Å. Fe2 has 3 C (1 at 1.93, 1 at 1.95 and 1 at 2.29 Å, the nearest two 97° apart) and 11 Fe at 2.39 to 2.60 Å. C has 8 Fe (6 at 1.90 to 1.95 and 2 at 2.29 Å).", "Formation energy: 0.021 eV per atom, from hcp Fe (space group P6_3/mmc; LDA puts this form 160 meV per atom lower than bcc Fe) and graphite (space group P6_3/mmc).", "Magnetism: undecided, since the lowest states are too close to rank with confidence. One has no moments, and the results here are for another, which is ferrimagnetic, with a net moment of 0.88 μB per formula unit (μ₀M = 0.307 T). Spins are parallel out to 2.39 Å, and opposed in 2/3 of the Fe1–Fe2 pairs at 2.46 Å and in none at 2.52 Å. That leaves out the Fe atoms with smaller moments. The moments within atomic spheres, whose radii are about 0.4 of each atom's shortest bond and so grow with it, are Fe1 0.56 and −0.35; Fe2 0.51 and 0.24 μB. DFT often gives a metal weak moments that the real one lacks, so these may not be real.", "This is the lowest state found from 61 collinear starts. On the structure relaxed from parallel spins, rougher runs with fewer k-points give the states these energies in meV per magnetic atom, by the share of pairs that are opposed: this order (none of Fe2–Fe2 at 2.39 Å and half of bridged Fe1–Fe2 at 2.45 Å), −0.2; parallel with other moments on Fe, −0.2; parallel, 0. With each relaxed and with the full k-points, this state lies 0.3 meV per magnetic atom below the state that is the list's zero. The list leaves out further states, from +0.9 up. The atoms that count as magnetic here are 2/3 of the Fe.", "Band gap (LDA): none, so it is a metal. The density of states at the Fermi level, averaged over about 0.1 eV, is 1.38 per eV per atom. Its spin polarisation is 1%, in favour of the minority spin."]}, "run_times": {"this_calculation": ["LDA single point, 19 runs (16 atoms): from 9 s (240 k-points, light settings) to 6.0 min (240 k-points, spin-polarised, light settings) on 4 vCPUs, summing to 36 min.", "LDA single point, 60 runs (16 atoms, spin-polarised): from 14 s to 5.2 min (both of those: 240 k-points, light settings) on 16 vCPUs, summing to 1.9 h.", "LDA single point, 8 runs (16 atoms, 240 k-points, spin-polarised, light settings): 1.9 to 7.3 min each on 32 vCPUs (Intel Xeon), summing to 35 min.", "LDA relaxation, 4 runs (16 atoms, spin-polarised): from 1.8 min (300 k-points, 7 steps) to 4.9 min (648 k-points, 6 steps) on 16 vCPUs, summing to 14 min.", "LDA relaxation (16 atoms, 648 k-points, spin-polarised, 9 steps): 19 min on 32 vCPUs (AMD EPYC).", "LDA relaxation, unconverged (16 atoms, 240 k-points, spin-polarised, 31 steps): 10 min on 16 vCPUs (Intel Xeon).", "LDA single point with band energies (16 atoms, 648 k-points, bands at 294 k-points, spin-polarised): 4.2 min on 16 vCPUs (Intel Xeon).", "Together these used 70 vCPU-hours."]}}